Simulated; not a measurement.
{"material": "amorphous Si₃₁Se₆₄Te₅", "nominal_atomic_percent": {"Se": 64.0, "Si": 31.0, "Te": 5.0}, "how_its_cells_were_made": "A learned potential (a NEP) cooled 6 melts of about 100 atoms (starting temperature 1200 K) at 0.7 K/ps, under 0.3 GPa, and another, PET-MAD, annealed them. VASP, in r²SCAN+rVV10 without spin, then relaxed each glass's atoms and volume at 0 K. The melts were cooled under a load, which was chosen to bring six trial glasses near their measured densities. So fast a quench leaves more disorder than a real glass has, and the composition may really crystallise or unmix.", "cells": 6, "density": {"method": "The volume that VASP's r²SCAN+rVV10 gave after the learned potential's quench.", "known_error": "It was about 4% under the measured density in 32 chalcogenide glasses and films.", "g_per_cm3": 3.36}, "thermal_conductivity": {"method": "Calculated by the harmonic theory of Allen and Feldman, in r²SCAN+rVV10 without spin, by our plane-wave PAW DFT code. That relaxed each cell's atoms again at its volume, to 0.003 eV/Å, and found its force constants by perturbation theory, at 300 eV and Γ. They were interpolated to 4×4×4 wavevectors, with the long-ranged forces of the Born charges. A mode's diffusivity sums its couplings to the others by the heat flux, and we gave that sum's delta function a Gaussian's standard deviation of 0.47 to 0.49 meV, which is four spacings of the lower half of the modes. The modes have Bose–Einstein statistics, and the structure is frozen at every temperature. Anharmonicity, the long free paths of sound waves, any electrons' heat and a film's interfaces are left out.", "known_error": "It usually reads low, and it failed its check on changes. For about 35 chalcogenide glasses and films at room temperature, it gave a median of about 0.75 of the measured value, and 0.6 to 1.15 for eight in ten. Most bulk selenides read about 0.7, as did Ge₂Sb₂Te₅, the best-measured film, while one laboratory's films and two Te-rich glasses mostly read high. It followed the changes among bulk Ge–Ga–Se glasses, but among like tellurides it did worse than assuming none. Other temperatures are unchecked, and many such glasses soften or crystallise below 600 K.", "numerical_tests": "In tests on about ten chalcogenide cells, another k-point moved the value at 300 K by up to 4%, and the recommended 500 eV by about 1% at most. Leaving out the Born charges' forces lowered it by 2 to 6%. VASP's force constants, with our own sum, gave 7% more in one cell. Twice the atoms moved GeSe₂'s by −1 ± 3%.", "at_300_k_w_per_m_k": 0.148, "its_standard_error_over_the_cells": 0.003, "by_cell_at_300_k_w_per_m_k": {"1": 0.15, "2": 0.147, "3": 0.158, "4": 0.142, "5": 0.139, "6": 0.151}, "thermal_diffusivity_at_300_k_mm2_per_s": 0.129, "by_temperature_w_per_m_k": {"100 K": 0.115, "150 K": 0.129, "200 K": 0.138, "250 K": 0.144, "300 K": 0.148, "400 K": 0.152, "500 K": 0.154, "600 K": 0.156}}, "minimum_thermal_conductivity": {"method": "Cahill and Pohl's formula, for comparison, with the speeds of sound from Voigt's averages of VASP's r²SCAN+rVV10 elastic constants. For those a learned potential proposed how the ions follow a strain.", "known_error": "It reads high. For about 35 chalcogenides, the value at 300 K was a median 1.3 times the measured one, and 1.1 to 2.1 for eight in ten. Such cells' Young's moduli average about 14% under the measured ones, so the speeds are probably a little low.", "longitudinal_and_transverse_speeds_km_per_s": [2.09, 1.18], "at_300_k_w_per_m_k": 0.24, "at_high_temperature_w_per_m_k": 0.24}, "thermodynamics": {"method": "Our harmonic sums over the same r²SCAN+rVV10 modes of our DFT code, at constant volume.", "known_error": "They weren't checked against measurements. They leave out anharmonicity, expansion, the glass transition and the configurational entropy.", "heat_capacity_j_per_g_k": {"100 K": 0.218, "150 K": 0.27, "200 K": 0.303, "250 K": 0.325, "300 K": 0.339, "400 K": 0.355, "500 K": 0.364, "600 K": 0.368}, "vibrational_entropy_at_300_k_j_per_k_and_mole_of_atoms": 35.5, "zero_point_energy_mev_per_atom": 38.5}, "vibrations": {"method": "Our sums over the same harmonic r²SCAN+rVV10 modes and Allen–Feldman diffusivities of our DFT code, with the cells pooled. A participation ratio is 1 where all atoms share a mode's energy equally.", "known_error": "They weren't checked against measurements. In four cells of various glasses, VASP's wavenumbers agreed within about 5 cm⁻¹ (root mean square). So small a cell describes the lowest band poorly, and overstates a localised mode's participation ratio.", "columns": ["per cent of the modes", "their mean diffusivity in mm²/s", "per cent of the conductivity at 300 K", "their mean participation ratio at Γ", "per cent of the infrared intensity at Γ, by the Born charges of every cell"], "by_wavenumber_per_cm": {"0 to 50": [13.3, 0.312, 35.7, 0.36, 0.3], "50 to 100": [20.1, 0.158, 27.1, 0.35, 1.0], "100 to 150": [17.7, 0.106, 15.8, 0.36, 1.2], "150 to 200": [7.0, 0.055, 3.2, 0.19, 0.9], "200 to 250": [10.3, 0.019, 1.5, 0.12, 1.2], "250 to 300": [1.0, 0.002, 0.0, 0.03, 0.7], "300 to 350": [3.1, 0.008, 0.2, 0.04, 6.3], "350 to 400": [8.9, 0.116, 6.9, 0.14, 59.6], "400 to 450": [8.1, 0.113, 5.7, 0.17, 16.2], "450 to 500": [9.7, 0.07, 3.9, 0.15, 12.0], "500 to 550": [0.9, 0.006, 0.0, 0.04, 0.6]}}, "dielectric_response": {"method": "Perturbation theory in r²SCAN+rVV10 by our DFT code, on one shifted k-point, with the ions' part from the harmonic modes at Γ. One soft mode can dominate that part in a cell, so these are medians over every cell.", "known_error": "These weren't checked against measurements, and defect levels in a quenched cell's gap can inflate them. In 99 chalcogenide cells the electronic constant was a median 6% above that of a method in VASP, and the static one 9%.", "electronic_dielectric_constant": 4.76, "static_dielectric_constant": 6.19, "mean_born_charges_e": {"Se": -1.08, "Si": 2.19, "Te": 0.31}}, "run_times": ["r²SCAN+rVV10 relaxation, perturbation theory with a field and Allen–Feldman sums in our DFT code, 6 runs (100 atoms): 678 to 1,222 s each on 16 vCPUs (AMD EPYC)."]}